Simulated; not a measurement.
{"formula": "Ca6ZnGa", "space_group": "I4/mmm", "property": "relaxed structure and formation energy", "method": {"name": "r²SCAN", "program": "dft", "known_error": "On alloys and other crystals with few anions or none in our tests, it missed measured formation enthalpies by 0.05 eV per atom and volumes by 1.5% on average. Its competing phases and elements may have used any of our builds. Put on one zero, their energies agreed within 0.13 meV per atom in nine of ten, but about one magnetic run in fifty ended in another state."}, "notes": ["A learned potential took the relaxation's first steps, and DFT finished it. No distortion of lower symmetry was looked for, except any that an order of spins or orbitals brings, so the crystal may be unstable against one.", "The hull is built from a list of measured and predicted phases of these elements, in the same method. Most of those were relaxed by a learned potential and then loosely by DFT, which in a few left the potential's cell as it was.", "The states at the Fermi level are averaged over about 0.1 eV.", "A label such as Ca1 counts that element's sites, in the structure's order.", "The formation energy is relative to fcc Ca, hcp Zn and α-Ga.", "Our list of phases has no other structure of this formula, so none was compared."], "values": {"formation_energy_eV_per_atom": -0.198, "energy_above_hull_meV_per_atom": 27, "cohesive_energy_eV_per_atom": 2.3, "band_gap_eV": 0.0, "states_at_fermi_level_per_eV_per_atom": 0.66, "unenhanced_sommerfeld_coefficient_mJ_per_K2_per_mol_of_atoms": 1.55, "density_g_per_cm3": 2.35, "volume_Å3_per_atom": 33.23, "magnetic_order": "none", "dimensions_of_bonding": 3, "is_polar": false, "nearest_neighbours_Å": {"Ca–Ga": 3.17, "Ca–Zn": 3.17, "Ca–Ca": 3.49}, "neighbours": {"Ca1": "12 Ca (4 at 3.74, 4 at 3.99 and 4 at 4.00 Å) [cuboctahedron]", "Ca2": "2 Zn at 3.17 Å, 2 Ga at 3.17 Å and 9 Ca at 3.49 to 4.00 Å", "Zn": "8 Ca at 3.17 Å [cube]", "Ga": "8 Ca at 3.17 Å [cube]"}, "shortest_distances_of_other_pairs_Å": {"Zn–Ga": 3.74}, "lowest_mixture_of_other_formulas": [{"formula": "Ca28Ga11", "space_group": "Imm2", "share_of_atoms": 0.443, "formation_energy_eV_per_atom": -0.362, "structure_is_from": "the Materials Project"}, {"formula": "Ca2Zn", "space_group": "I4/mmm", "share_of_atoms": 0.375, "formation_energy_eV_per_atom": -0.171, "structure_is_by_analogy": true}, {"formula": "Ca", "share_of_atoms": 0.182}], "energy_above_that_mixture_meV_per_atom": 27}, "structure": {"cell": {"a": 5.296, "c": 18.958}, "sites": [["Ca", "4e", 0, 0, 0.2504], ["Ca", "8g", 0, 0.5, 0.092], ["Zn", "2a", 0, 0, 0], ["Ga", "2b", 0, 0, 0.5]], "relaxed_in": "r²SCAN", "before_relaxation": {"source": "a calculated one from the Alexandria database", "space_group": "I4/mmm", "cell": {"a": 5.313, "c": 18.779}, "sites": [["Ca", "4e", 0, 0, 0.2508], ["Ca", "8g", 0, 0.5, 0.0939], ["Zn", "2a", 0, 0, 0], ["Ga", "2b", 0, 0, 0.5]]}}, "notes_on_the_results": {"notes": ["The relaxed crystal is itself among the listed phases, one from Alexandria.", "No lower state came from starting with parallel or opposed spins. The relaxation ended with a net 0.11 μB in its cell of 8 atoms, which counts as only a trace, so the final run had no spin."]}, "run_times": {"relaxation_and_ground_state": ["The learned potential PET-MAD, first guess at the structure, which DFT may not use (8 atoms): 11 s on 4 vCPUs (AMD EPYC).", "r²SCAN single point, 7 runs: from 7 s (8 atoms, 128 k-points, light settings) to 35 s (8 atoms, 147 k-points, spin-polarised, light settings) on 4 vCPUs (AMD EPYC), summing to 2.0 min.", "r²SCAN single point (16 atoms, 64 k-points, spin-polarised, light settings): 15 s on 16 vCPUs (AMD EPYC).", "r²SCAN relaxation, 3 runs (8 atoms): from 13 s (392 k-points, 4 steps) to 14 s (147 k-points, spin-polarised, 5 steps) on 16 vCPUs (AMD EPYC), summing to 41 s.", "r²SCAN single point with band energies (8 atoms, 243 k-points, bands at 87 k-points): 11 s on 16 vCPUs (AMD EPYC).", "Together these used 26 vCPU-minutes."]}}